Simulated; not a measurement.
{"formula": "Hf2O(PO4)2", "space_group": "C2/m", "property": "lattice thermal conductivity", "of": {"temperature_K": 300}, "method": {"name": "the phonons' Boltzmann equation with three-phonon, four-phonon and isotope scattering, and wave-like tunnelling between branches, on forces from r²SCAN", "program": "The DFT code, phono3py 4.13 and FourPhonon 1.3, with our own scripts for the force constants", "known_error": "In our test of r²SCAN near 300 K on 44 crystals that are bonded in three dimensions, it lay typically 13% above single crystals' measured values and 50% above polycrystals', and one in ten was off by a factor of 2."}, "notes": ["The crystal is taken as perfectly ordered, and any mixing of its elements on one kind of site, as in a solid solution, would usually lower the conductivity, and greatly if their masses differ widely.", "The conductivity is a mean over directions, for the perfect lattice as it is at 0 K, whether or not that survives to this temperature.", "The force constants were fitted to the forces in 70 randomly displaced supercells, with Born charges found by perturbation theory with r²SCAN.", "The strongest bonds set the cubic forces' share, which says little of a loosely held atom.", "The carriers' medians are weighted by the heat that each mode carries, and that of the free path needn't be the product of the other two. These medians follow whichever modes still carry the heat, so more scattering can raise them.", "The carriers' speed along a direction is only its part that way, and the figures that name no direction are of the mean.", "Branches are counted from the lowest at each wavevector.", "The phonons' mesh has 210 wavevectors, and a listed mode's share of the heat is that of all its equivalent wavevectors together. The modes nearest Γ also stand for the longer waves that the mesh misses, so their shares, and those of the lowest frequencies, depend on the mesh. The four-phonon rates are sampled at random, so the lifetime and share of a mode that is scattered mostly that way can be far off.", "Tunnelling between branches is in the conductivity, and is left out of the shares of the heat and of the medians.", "The grains' walls are taken to scatter every phonon. The values by axis within one grain have the bulk crystal's tunnelling.", "An element's sites are numbered in the order in which the structure lists them.", "Wavevectors q are in the reciprocal axes of the conventional cell.", "The values leave out spin–orbit coupling.", "The remaining notes are on the crystal's structure and ground state.", "The gap in r²SCAN is typically 20 to 30% too narrow, by our tests."], "values": {"conductivity_W_per_m_K": 6.2, "conductivity_by_axis_W_per_m_K": {"a": 4.8, "b": 9.0, "c": 3.2}, "principal_conductivities_W_per_m_K": [3.2, 6.3, 9.0], "isotopically_pure_conductivity_W_per_m_K": 6.2, "conductivity_in_100_nm_grains_W_per_m_K": 4.1, "conductivity_by_axis_within_one_100_nm_grain_W_per_m_K": {"a": 2.8, "b": 6.5, "c": 2.0}, "frequency_below_which_heat_is_carried_in_100_nm_grains_cm-1": {"50%": 72, "90%": 176}, "percent_of_heat_by_the_lowest_three_branches_in_100_nm_grains": 58, "lattice_thermal_diffusivity_mm2_per_s": 2.9, "isochoric_heat_capacity_MJ_per_m3_K": 2.1, "heat_carriers": {"median_free_path_nm": 42, "median_speed_km_per_s": 2.8, "median_lifetime_ps": 11, "percent_of_heat_capacity_that_carries_half_the_heat": 1.0}, "heat_carriers_along_the_best_direction": {"median_speed_km_per_s": 2.8, "median_lifetime_ps": 7.5, "percent_of_heat_capacity_that_carries_half_the_heat": 0.91}, "heat_carriers_along_the_worst_direction": {"median_speed_km_per_s": 1.6, "median_lifetime_ps": 19, "percent_of_heat_capacity_that_carries_half_the_heat": 0.31}, "frequency_below_which_heat_is_carried_cm-1": {"50%": 61, "90%": 139}, "percent_of_heat_by_frequency_cm-1": {"0 to 25": 9, "25 to 50": 28, "50 to 75": 32, "75 to 100": 12, "100 to 125": 6, "125 to 150": 4, "150 to 175": 2, "175 to 200": 1, "200 to 225": 1, "over 225": 5}, "percent_of_heat_by_branch": {"1": 25, "2": 26, "3": 18, "4": 5, "5": 5, "6": 2, "7 to 78": 18}, "modes_that_carry_the_most_heat": [{"branch": 3, "at": "q = (1/3, 1/7, −1/5)", "equivalent_wavevectors": 4, "frequency_cm-1": 68, "speed_km_per_s": 7.0, "lifetime_ps": 9.4, "percent_of_heat": 2.8}, {"branch": 1, "at": "q = (0, 1/7, 0)", "equivalent_wavevectors": 2, "frequency_cm-1": 18, "speed_km_per_s": 2.5, "lifetime_ps": 140, "percent_of_heat": 2.7}, {"branch": 2, "at": "q = (0, 1/7, 0)", "equivalent_wavevectors": 2, "frequency_cm-1": 20, "speed_km_per_s": 2.8, "lifetime_ps": 100, "percent_of_heat": 2.6}, {"branch": 3, "at": "q = (0, 1/7, 1/5)", "equivalent_wavevectors": 4, "frequency_cm-1": 68, "speed_km_per_s": 6.7, "lifetime_ps": 9.1, "percent_of_heat": 2.5}, {"branch": 1, "at": "q = (1/3, 0, −1/5)", "equivalent_wavevectors": 2, "frequency_cm-1": 20, "speed_km_per_s": 2.3, "lifetime_ps": 120, "percent_of_heat": 2.4}, {"branch": 3, "at": "q = (0, 1/7, 0)", "equivalent_wavevectors": 2, "frequency_cm-1": 61, "speed_km_per_s": 7.9, "lifetime_ps": 12, "percent_of_heat": 2.4}, {"branch": 3, "at": "q = (1/3, 0, −1/5)", "equivalent_wavevectors": 2, "frequency_cm-1": 39, "speed_km_per_s": 4.8, "lifetime_ps": 26, "percent_of_heat": 2.2}, {"branch": 2, "at": "q = (1/3, 1/7, −1/5)", "equivalent_wavevectors": 4, "frequency_cm-1": 37, "speed_km_per_s": 3.8, "lifetime_ps": 23, "percent_of_heat": 2.0}], "heat_capacity_weighted_anharmonic_linewidth_percent_of_frequency": 1.8, "cubic_forces_at_classical_thermal_displacements_percent_of_harmonic": 13, "four_phonon_percent_of_heat_carrying_phonons_scattering": 15, "tunnelling_percent_of_conductivity": 5}, "structure": {"cell": {"a": 13.692, "b": 6.59, "c": 10.075, "beta": 131.69}, "sites": [["Hf", "4i", 0.0571, 0, 0.4028], ["Hf", "4i", 0.3158, 0, 0.8649], ["P", "4i", 0.1698, 0, 0.0427], ["P", "4i", 0.4075, 0, 0.6639], ["O", "4i", 0.0327, 0, 0.8566], ["O", "4i", 0.1142, 0, 0.6565], ["O", "4i", 0.2667, 0, 0.5963], ["O", "4i", 0.2732, 0, 0.025], ["O", "4i", 0.4847, 0, 0.8668], ["O", "8j", 0.0696, 0.3108, 0.3965], ["O", "8j", 0.1849, 0.1899, 0.1422]], "relaxed_in": "r²SCAN", "starting_structure": "a calculated one from the Materials Project"}, "ground_state": {"method": "r²SCAN", "program": "dft", "energy_above_hull_meV_per_atom": 0, "magnetic_order": "none"}, "notes_on_the_results": {"notes": ["The direction of the lowest principal value lies 3° from c.", "The conductivity would be 22% higher without four-phonon scattering, and unchanged in the relaxation-time approximation.", "Our own correction for the longest sound waves, which phono3py's mesh samples poorly, gives 15% of the conductivity.", "Tunnelling isn't calculated again for the mean values without four-phonon scattering, with one isotope of each element and in grains, but is held at 0.30 W/(m K).", "By the fitted force constants, the lowest optical mode at Γ is 54 cm⁻¹, moving the atoms mostly along b, with 55% of its kinetic energy on Hf (44% on Hf1 and 11% on Hf2) and 41% on O (23% on O6); and the lowest mode of the waves that double the cell, at q = (0, 0, 1/2), is 44 cm⁻¹, moving the atoms mostly along b, with 67% of its kinetic energy on Hf (56% on Hf2 and 11% on Hf1), 23% on O (10% on O7) and 10% on P.", "A separate calculation of its harmonic spectrum, by frozen waves, found no imaginary mode at its own wavevectors."]}, "run_times": {"this_property": ["Drawing of randomly displaced supercells: 4 s on 4 vCPUs (AMD EPYC).", "r²SCAN single point, 74 runs: from 9 s (78 atoms, 4 k-points) to 52 s (130 atoms, 2×2×2 k-mesh) on 16 vCPUs (AMD EPYC), summing to 22 min.", "r²SCAN DFPT permittivity and Born charges with their ground state (26 atoms, 36 k-points, further k-points of its own for the field's response): 23 s on 16 vCPUs (AMD EPYC).", "phono3py and FourPhonon, phonon Boltzmann transport with three-phonon scattering and randomly sampled four-phonon processes, after a fit of force constants to given forces (26 atoms, 210 three-phonon q-points): 6.6 min on 16 vCPUs (Intel Xeon).", "Together these used 7.6 vCPU-hours."]}}